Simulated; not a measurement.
{"formula": "Na2S", "space_group": "Fm-3m", "property": "point defect", "of": {"defect": "S vacancy"}, "method": {"name": "HSE06 supercell at one k-point, with the atoms held where r²SCAN left them after a search in PBEsol, and corrected for its size", "program": "VASP 6.6.1, with our DFT code for the band gap and the permittivities, and pydefect 0.10.1 for the correction", "known_error": "Seven anion vacancies' levels were 0.5 eV from measured ones on average."}, "notes": ["Charges from +2 to 0 were calculated, in a supercell of 48 atoms whose images lie 11.3 Å apart. There, at one mean-value k-point, away from Γ, VASP relaxed six defect structures with PBEsol, and then, with r²SCAN, the best at each charge that the defect held. A relaxation stops, often at its first step in the second functional, once it is predicted to gain under 4 meV more in the first or 8 meV in the second, and that gain is counted. One that runs out of steps may have up to 50 meV left. The size correction (after Kumagai and Oba) uses a static permittivity of 6.2.", "The remaining notes are on the crystal's structure and ground state.", "The gap in r²SCAN is typically 20 to 30% too narrow, by our tests."], "caution": "Some of these results are doubtful; see the notes after them.", "structure": {"cell": {"a": 6.509}, "sites": [["Na", "8c", 0.25, 0.25, 0.25], ["S", "4a", 0, 0, 0]], "relaxed_in": "r²SCAN", "starting_structure": "a measured one from the Crystallography Open Database"}, "values": {"host_band_gap_eV": 3.53, "stable_charges": [2, 1, 0], "further_charges_may_be_stable": true, "transition_levels": [{"charges": "+2/+1", "above_valence_band_eV": 1.51, "below_conduction_band_eV": 2.02}, {"charges": "+1/0", "above_valence_band_eV": 2.5, "below_conduction_band_eV": 1.03}]}, "ground_state": {"method": "r²SCAN", "program": "our DFT code", "energy_above_hull_meV_per_atom": 0, "magnetic_order": "none"}, "notes_on_the_results": {"notes": ["VASP then ran HSE06 on three of the defect's structures and on the perfect cell, with the atoms held. Those are the states that were stable in r²SCAN or might become so, and the hybrid hasn't tested any other charge. The valence-band top is the perfect cell's highest level, moved by r²SCAN's step from its k-point to the true top, and the gap of 3.5 eV is HSE06's by our DFT code.", "As the Fermi level rises through the gap, the defect's charge goes from +2 to +1, then 0. (+2/+1) lies 1.51 eV above the valence-band top and 2.02 eV below the conduction-band bottom. (+1/0) lies 2.50 eV above the valence-band top and 1.03 eV below the conduction-band bottom. No negative state was found to be stable in the gap.", "Counting from the valence-band top, the study from r²SCAN's energies, in the same gap, has (+2/+1) at 1.47 eV; (+1/0) at 2.58 eV.", "At a charge of +2, its 8 nearest Na (at first 2.82 Å away) move about 0.4 Å outwards. At a charge of +1, with one unpaired electron, its 8 nearest Na (at first 2.82 Å away) move about 0.2 Å outwards. At a charge of 0, its 8 nearest Na (at first 2.82 Å away) move about 0.05 Å outwards.", "No run was made at a negative charge, since the search stops where PBEsol shows no level of the defect's own for more electrons, so such a state isn't ruled out.", "HSE06 often makes so wide a gap too narrow, by a few tenths of an eV or, in the widest, by over 2 eV, so levels may lie further from one edge or both than is given, and one just inside the true gap may be missed.", "The remaining notes are on the crystal's structure and ground state.", "Learned potentials relaxed some other structures of this formula and put them higher, and DFT didn't calculate them, so one may still be lower."]}, "run_times": {"this_property": ["Our DFT code, r²SCAN single point (3 atoms, 5×5×5 k-mesh): 5 s on 4 vCPUs (AMD EPYC).", "Our DFT code, HSE06 single point with band energies (3 atoms, 4×4×4 k-mesh, bands at 1 k-point): 8 s on 16 vCPUs (AMD EPYC).", "Our DFT code, r²SCAN single point with band energies (3 atoms, 7×7×7 k-mesh, bands at 4 k-points): 5 s on 4 vCPUs (AMD EPYC).", "Our DFT code, r²SCAN DFPT Γ-point phonons, permittivity and Born charges with their ground state (3 atoms, 5×5×5 k-mesh, further k-points of its own for the field's response): 16 s on 4 vCPUs (Intel Xeon).", "pydefect, finite-size charge corrections, 8 runs: 2 to 3 s each on 4 vCPUs (Intel Xeon), summing to 19 s.", "Its runs, timed or not, include those on the perfect crystal, and the semilocal search for the defect's structures."]}}